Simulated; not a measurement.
{"formula": "LaCuAgZn3", "space_group": "P-6m2", "property": "orbital make-up of the electronic states", "method": {"name": "r²SCAN, with Löwdin's projections of the states", "program": "our DFT code", "known_error": "In our tests on 61 crystals, our DFT code and VASP agreed within 0.05 eV on a centre and 1 point on a share nine times in ten, but another choice of orbitals often changes a share by 10 to 60% of itself, and typically moves a centre by 0.1 eV, or by 0.3 for an early metal's d and 0.7 for a metal's p."}, "notes": ["Our DFT code projects the states on free atoms' orbitals, made orthogonal by Löwdin's method, and our own script averages over energy, so counts and shares are approximate.", "A shell's centre is the mean energy of the middle 80% of its filled states, over all its element's atoms, and its marks are the means around their 10% and 90% points. Its count includes its share of the bonds, so a formally empty shell has one too.", "In our tests against measurement (in arXiv:1505.05245 and arXiv:2007.11150), r²SCAN put the d states of Zn and Cd 1.6 to 3.2 eV too high.", "Energies are from the Fermi level, and states are counted down to −12 eV, or −17 for La 5d and Zn 3d. A shell may have gaps between its marks, so its centre is a mean and needn't be a level. Weight in a distant band can pull a mark far out, and the centre too.", "Densities of states are of both spins, and are converged to about 5%, except beside narrow peaks and in dips. Those at the Fermi level are averaged over about 0.1 eV, so beside a steep edge they take in its tail.", "The d shell of La is wide enough to take in part of the neighbours' states, so its weight in the filled states and at the Fermi level can be too high.", "The f shell of La is empty in the free atom, so its count is mixed in from other states, and its weight in the filled states and at the Fermi level depends much on the projection."], "caution": "Some of these results are doubtful; see the notes after them.", "structure": {"cell": {"a": 5.376, "c": 4.329}, "sites": [["La", "1a", 0, 0, 0], ["Cu", "1c", "1/3", "2/3", 0], ["Ag", "1e", "2/3", "1/3", 0], ["Zn", "3k", 0.4945, 0.5055, 0.5]], "relaxed_in": "r²SCAN", "starting_structure": "a calculated one from the Open Quantum Materials Database"}, "values": {"filled_shells": {"La 5d": {"electrons_per_atom": 2.9, "centre_eV": -2.0, "lower_mark_eV": -6.2, "upper_mark_eV": -0.2}, "La 4f": {"electrons_per_atom": 0.2, "centre_eV": -1.99, "lower_mark_eV": -5.9, "upper_mark_eV": -0.1}, "Cu 3d": {"electrons_per_atom": 9.8, "centre_eV": -3.09, "lower_mark_eV": -3.7, "upper_mark_eV": -2.5}, "Ag 4d": {"electrons_per_atom": 9.8, "centre_eV": -5.42, "lower_mark_eV": -6.5, "upper_mark_eV": -4.5}, "Zn 3d": {"electrons_per_atom": 10.0, "centre_eV": -7.38, "lower_mark_eV": -7.8, "upper_mark_eV": -6.9}}, "states_at_the_fermi_level_per_eV_per_atom": 0.49, "mean_states_per_eV_per_atom_in_ranges_from_the_fermi_level": {"−1.5 to 0 eV": 0.45, "−0.3 to 0 eV": 0.52, "0 to 0.3 eV": 0.45, "0 to 1.5 eV": 0.36}, "shares_at_the_fermi_level_percent": {"La 5d": 39, "La 4f": 4, "Cu 3d": 3, "Ag 4d": 2, "Zn 3d": 1, "the rest": 51}, "states_at_the_fermi_level_per_eV_per_atom_of_its_element": {"La 5d": 1.15, "La 4f": 0.12, "Cu 3d": 0.09, "Ag 4d": 0.051, "Zn 3d": 0.008}}, "ground_state": {"method": "r²SCAN", "program": "our DFT code", "energy_above_hull_meV_per_atom": 16, "magnetic_order": "none"}, "notes_on_the_results": {"notes": ["Within 1.5 eV of the Fermi level the density of states, per eV and atom and averaged over about 0.1 eV, is highest (0.53) at −0.10 eV. It stays above half of that from −1.83 to +1.23 eV, which reaches beyond those 1.5 eV. Within 1.5 eV of the Fermi level it is lowest (0.24) at +1.30 eV.", "The rest of the states lies in shells that aren't named, such as most elements' outer s, or in no orbital, as between the atoms. At the Fermi level it is so large that the named shells are a poor description. Most metals' empty p shells aren't projected on, so their neighbours' counts and shares take in part of that weight."]}, "run_times": {"this_property": ["Our DFT code, r²SCAN single point with density of states (6 atoms, 8×8×8 k-mesh, 2,940-point k-mesh for the density of states): 54 s on 4 vCPUs (AMD EPYC)."]}}